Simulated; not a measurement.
{"formula": "CsNa2P", "space_group": "Pmmn", "property": "band gap", "method": {"name": "HSE06, without phonons or spin–orbit coupling, but for the values that name the coupling", "program": "dft", "known_error": "In our tests on 27 semiconductors to which it gave under 1 eV, HSE06 missed the measured gap by 0.2 eV on average."}, "notes": ["Coordinates of k are in the reciprocal axes of the conventional cell."], "structure": {"origin_choice": 2, "cell": {"a": 4.947, "b": 6.923, "c": 7.295}, "sites": [["Cs", "2a", 0.25, 0.25, 0.0732], ["Na", "4e", 0.25, 0.0366, 0.6045], ["P", "2b", 0.25, 0.75, 0.3142]], "relaxed_in": "r²SCAN+rVV10", "starting_structure": "a calculated one from the Alexandria database"}, "values": {"band_gap_eV": 0.98, "gap_type": "indirect", "valence_top_at": "zone-boundary point k = (0, 0, 0.5)", "conduction_bottom_at": "Γ", "least_direct_gap_eV": 1.07, "least_direct_gap_at": "Γ", "band_gap_with_spin_orbit_eV": 0.98}, "ground_state": {"method": "r²SCAN+rVV10", "program": "dft", "energy_above_hull_meV_per_atom": 4, "band_gap_eV": 0.74, "magnetic_order": "none"}, "notes_on_the_results": {"notes": ["Spin–orbit coupling doesn't change the gap in r²SCAN on this structure, and so is taken not to change HSE06's."]}, "run_times": {"this_property": ["HSE06 single point (8 atoms, 64 k-points): 19 s on 16 vCPUs (Intel Xeon).", "r²SCAN single point, 2 runs (8 atoms): 4 s (48 k-points) and 7 s (160 k-points) on 4 vCPUs (AMD EPYC).", "r²SCAN single point with band energies (8 atoms, 90 k-points, bands at 116 k-points): 9 s on 16 vCPUs (Intel Xeon).", "r²SCAN single point with band energies (8 atoms, 90 k-points, bands at 15 k-points): 8 s on 4 vCPUs (Intel Xeon).", "r²SCAN+SOC single point with band energies (8 atoms, 72 k-points, with a search for the band edges over many further k-points): 5 s on 16 vCPUs (AMD EPYC).", "Together these used 10 vCPU-minutes.", "Of these, the runs added for a study of the band edges with spin–orbit coupling (methods run: r²SCAN, r²SCAN+SOC) used 5.0 vCPU-minutes.", "A calculation may also rest on runs that weren't added for it."]}}